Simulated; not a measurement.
{"step": "AlHCl2* → AlHCl* + Cl*", "face": "Ir(111)", "about": "Part of a network of reactions for the thermal atomic layer deposition of Ir on itself. The slab was cut from the crystal at rev-vdW-DF2's lattice (a = 3.859 Å), and is 11.1 Å thick, with its lowest 67% of atoms held. In rev-vdW-DF2's tests of this slab with Cl, CO and an adatom, a finer k-mesh than the energies' moved an energy of adsorption by up to 0.02 eV (1.0%), a wider cell (where the site was the same) by 0.05 eV (2.3%), and more held layers by 0.06 eV (2.9%), where the percentages are of those energies' mean size.", "method": "Plane-wave PAW DFT in our DFT code. rev-vdW-DF2 made the structures and vibrations, from starts that learned potentials proposed, and r²SCAN+rVV10, optB88-vdW and RPBE are single points on those structures. optB88-vdW is close kin to rev-vdW-DF2, so their agreement shows little, and RPBE has no dispersion, so it binds large fragments too weakly. A star marks what is adsorbed. Each fragment is alone in its cell on a clean face, where a film that grows is crowded and rough. Energies are electronic, with no zero-point energy unless they say so. The slab is Ir96, with its lowest 64 atoms held, in a cell of 1.03 nm² by 27.5 Å, with a dipole correction. Its k-mesh is 2×2 shifted for structures and 3×3 shifted for energies, which are extrapolated from a Gaussian smearing of 0.2 eV. Each energy had a search for lower electronic states. rev-vdW-DF2's also tested for a magnet, and the other methods have spin only where it found one. Wavenumbers are with the slab held still, so by the reduced mass the stretch of a bond to one of its atoms is too low, by up to about half where that atom is much the lighter. Reactants and products are each at their lowest found, and apart, from runs that aren't among those timed here. Free molecules and solids were relaxed in rev-vdW-DF2 too, in cells and meshes of their own, and each method has one cutoff for them and the slab. Atoms count as bonded within 1.22 times the sum of their covalent radii plus 0.1 Å, and hollows of different stacking aren't told apart.", "search": "The learned potential PET-MAD began 18 scans and 40 guesses with the bonds half made, and refined the lowest, which it also tried at 24 other places. Another learned potential climbed from 32 copies of the lowest tops. A second search began from a low pose of AlHCl2* that DFT had relaxed, and DFT also tried pulling that apart. DFT tried 6 of the lowest paths, and a lower one may exist. Moves between sites and conformers are taken to be faster than the step. One calculator jumped between all these structures, which is the likely cause of any warning on its trajectory's energy.", "known_errors": ["Against 15 barriers of small molecules on Ru, Rh, Ir and NiAl, derived from measurements (three are those of functionals that match molecular beams, one of them RPBE), the mean absolute error was 0.41 eV (46% of the mean size) in rev-vdW-DF2, 0.50 (55%) in r²SCAN+rVV10, 0.35 (39%) in optB88-vdW and 0.16 (18%) in RPBE. On average rev-vdW-DF2 put the 7 from the gas 0.56 eV (77%) too low, the 5 splittings on the surface 0.29 eV (31%) too low and the 3 recombinations 0.28 eV (22%) too high. In rev-vdW-DF2, 29 differences between them of over 0.2 eV (0.87 on average) were 58% off, and 86% had the right sign. So rev-vdW-DF2 missed our pass mark (0.2 eV and 25%, with differences under 50% off and 85% right in sign). RPBE met it. Trends between faces are barely tested. No measured case had a halogen, a precursor or a large ligand, or was on Mo or a silicide.", "In all 26 whole reactions that were checked against tabulated enthalpies (of metal halides, carbonyls and RuO₄), all four methods put the way from the gaseous precursor to the film too far uphill, by a mean 1.6 to 1.9 eV a molecule (47% to 57% of the mean size). Their spread doesn't show this error, and how it's shared among the steps is unknown.", "A random 162 steps were searched again on PET-MAD alone, about three times as hard and from another seed. In rev-vdW-DF2 its top was over 0.1 eV lower (about 14% of a typical barrier) in 24, and that much higher in 11. Only 10 of the lower ones were converged saddles that lead to the products, and those were at most 0.5 eV lower.", "As a test of the program alone, VASP made r²SCAN+rVV10 single points on the same structures for 1099 steps of smaller fragments without spin. Its barriers differed from our DFT code's by a mean 0.004 eV (0.6% of their mean size), and by at most 0.03."], "outcome": "The top is a saddle that was converged on DFT's forces, with a negative curvature along its mode. DFT relaxations from its two sides gave the structures before and after it. Those could stop at 0.05 eV/Å, so either may be a shelf and no true minimum.", "top_above_the_reactants_eV": {"rev-vdW-DF2": 0.35, "r²SCAN+rVV10": 0.38, "optB88-vdW": 0.37, "RPBE": 0.38, "range": "0.03 eV, 8% of their mean size (0.03 eV without RPBE)"}, "top_above_the_free_molecule_eV": {"rev-vdW-DF2": -2.74, "r²SCAN+rVV10": -3.24, "optB88-vdW": -2.63, "RPBE": -1.77, "range": "1.47 eV, 57% of their mean size (0.61 eV without RPBE)", "signs": "agree"}, "reaction_energy_eV": {"rev-vdW-DF2": 0.05, "r²SCAN+rVV10": 0.01, "optB88-vdW": 0.15, "RPBE": 0.18, "range": "0.17 eV, of values near zero (0.14 eV without RPBE)", "signs": "too near zero to tell"}, "rates": {"about": "By transition-state theory, at kT/h over the highest in free energy of the top and the two sides, with no tunnelling, diffusion or count of equivalent paths. Where two fragments meet, a constant is per site, and is to be multiplied by both coverages. The adsorbate's atoms vibrate harmonically on a rigid slab, with imaginary modes and those under 50 cm⁻¹ raised to that, which understates the entropy of what is loosely bound.", "°C": [200, 300, 400], "forward": {"rev-vdW-DF2_zero_point_change_to_the_top_eV": -0.02, "rev-vdW-DF2_prefactor_over_the_top_at_300_°C_per_s": "5.4e+12", "log10_rate_constant_per_s": {"rev-vdW-DF2": [9.2, 9.8, 10.3], "r²SCAN+rVV10": [8.8, 9.5, 10.0], "optB88-vdW": [9.0, 9.7, 10.1], "RPBE": [8.8, 9.5, 10.0], "range": [0.4, 0.3, 0.3], "range_without_RPBE": [0.4, 0.3, 0.3]}}, "backward": {"rev-vdW-DF2_zero_point_change_to_the_top_eV": -0.01, "rev-vdW-DF2_prefactor_over_the_top_at_300_°C_per_s": "5.4e+12", "log10_rate_constant_per_s": {"rev-vdW-DF2": [9.7, 10.2, 10.6], "r²SCAN+rVV10": [8.8, 9.5, 10.0], "optB88-vdW": [10.5, 10.9, 11.2], "RPBE": [10.6, 11.0, 11.3], "range": [1.8, 1.5, 1.3], "range_without_RPBE": [1.7, 1.4, 1.2]}}, "from_the_gas": {"about": "Of an ideal gas that is trapped at every collision, and then either leaves or takes this step, on 15 sites a nm².", "collisions_per_site_and_s_at_10_Pa": [8100.0, 7400.0, 6800.0], "log10_chance_per_collision": {"rev-vdW-DF2": [0.0, 0.0, 0.0], "r²SCAN+rVV10": [0.0, 0.0, 0.0], "optB88-vdW": [0.0, 0.0, 0.0], "RPBE": [0.0, 0.0, 0.0], "range": [0.0, 0.0, 0.0], "range_without_RPBE": [0.0, 0.0, 0.0]}}}, "in_rev-vdW-DF2": {"apart": {"AlHCl2*": "Al to 3 Ir; Cl to 1 Ir; H to 1 Ir", "AlHCl*": "Al to 3 Ir; H to 1 Ir", "Cl*": "Cl to 3 Ir"}, "along_the_path": {"before": {"eV_against_the_top_on_the_structures_mesh": -0.33, "parting_Al1–Cl2_Å": 2.26, "bonded": "Al to 3 Ir; Cl to 1 Ir; H to 1 Ir"}, "top": {"eV_against_the_top_on_the_structures_mesh": 0.0, "parting_Al1–Cl2_Å": 3.25, "bonded": "Al to 3 Ir; Cl to 1 Ir; H to 1 Ir"}, "after": {"eV_against_the_top_on_the_structures_mesh": -0.29, "parting_Al1–Cl2_Å": 4.31, "bonded": "Al to 3 Ir; Cl to 3 Ir; H to 1 Ir"}}, "at_the_top": {"bonds_to_the_slab_Å": {"Al1–Ir(s)": [2.47, 2.5, 2.55], "Cl2–Ir(s)": [2.34], "H4–Ir(s)": [1.62]}, "own_bonds_Å": {"Al1–Cl3": 2.09}, "bader_charge_e": 0.78, "bader_charges_e": {"Al1": 2.13, "Cl2": -0.41, "Cl3": -0.78, "H4": -0.16}, "work_function_eV": {"clean": 5.75, "with_it": 6.05}, "d_band_centre_of_the_bonded_atoms_when_clean_eV": -2.13, "largest_move_of_a_slab_atom_Å": 0.14, "wavenumbers_cm-1": "35i 53 57 64 119 190 208 280 436 582 597 2010", "structure_Å": "Al1 0.00 0.00 1.96; Cl2 -0.03 -3.21 2.41; Cl3 -0.01 0.31 4.02; H4 1.85 -0.91 1.70; Ir(s) 1.52 -0.75 0.12; Ir(s) 0.08 1.68 0.04; Ir(s) -1.35 -0.74 0.03; Ir(s) 0.07 -3.12 0.07"}}, "notes": ["No barrier was sought between the gas and its adsorbed state."], "doubts": ["Some of these results are doubtful; see the notes after them."], "notes_on_the_results": {"doubts": ["AlHCl2* is 1.15 eV higher in rev-vdW-DF2 in the lowest pose found with no bond past the usual limit.", "AlHCl* is 1.05 eV higher in rev-vdW-DF2 in the lowest pose found with no bond past the usual limit."]}, "run_times": ["a search for a fragment's poses with the learned potential PET-MAD (100 atoms): 499 s on 16 vCPUs (AMD EPYC).", "a search for a step's saddles with the learned potential PET-MAD, 2 runs (100 atoms): 773 to 2,320 s each on 16 vCPUs (AMD EPYC, Intel Xeon).", "rev-vdW-DF2 search for a saddle and its ends in our DFT code, with the learned potential PET-MAD choosing the steps, 3 runs (100 atoms): 2,204 to 2,833 s each on 16 vCPUs (Intel Xeon).", "rev-vdW-DF2 relaxation of a slab in our DFT code (96 atoms): 58 s on 16 vCPUs (AMD EPYC).", "rev-vdW-DF2 single point on a slab in our DFT code, with a search for lower electronic states, 3 runs (96 to 100 atoms): 30 to 587 s each on 16 vCPUs (AMD EPYC).", "r²SCAN+rVV10 single point on a slab in our DFT code, with a search for lower electronic states, 2 runs (96 to 100 atoms): 206 to 393 s each on 16 vCPUs (AMD EPYC, Intel Xeon).", "optB88-vdW single point on a slab in our DFT code, with a search for lower electronic states, 2 runs (96 to 100 atoms): 52 to 80 s each on 16 vCPUs (AMD EPYC).", "RPBE single point on a slab in our DFT code, with a search for lower electronic states, 2 runs (96 to 100 atoms): 39 to 75 s each on 16 vCPUs (AMD EPYC).", "searches for saddles and their ends with a learned potential, and not DFT (100 atoms): 18 s on one shared H100.", "rev-vdW-DF2 force constants of an adsorbate by finite differences in our DFT code (100 atoms): 752 s on 16 vCPUs (Intel Xeon)."]}